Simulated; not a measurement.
{"formula": "Ba3NF3", "space_group": "P2_1/m", "property": "point defect", "of": {"defect": "F on N's site"}, "method": {"name": "r²SCAN supercell at one k-point, searched from several starting structures in PBEsol, relaxed in VASP, given its energies by single points in our DFT code, corrected for its size, and set against HSE06's band edges", "program": "VASP 6.6.1 for the supercells' structures, with our DFT code for their energies, our DFT code for the band edges and the permittivity, and pydefect 0.10.1 for the correction", "known_error": "This sort of defect wasn't checked systematically, but donors' levels deeper than 0.1 eV were 0.4 eV from measured ones on average, and anion vacancies' 0.6 eV; formation energies were 0.5 eV off for Schottky and Frenkel pairs, nearly all in halides, and a like calculation of neutral oxygen vacancies was 0.8 eV off. All those tests but the oxygen vacancies' had VASP's energies for the supercells, and not our DFT code's. The cells weren't relaxed again in our DFT code, which would usually change the energies only slightly."}, "notes": ["Charges from +2 to 0 were calculated, in a supercell of 56 atoms whose images lie 11.1 Å apart. There, at one mean-value k-point, away from Γ, VASP relaxed ten defect structures with PBEsol, and then, with r²SCAN, the best at each charge that the defect held. A relaxation stops, often at its first step in the second functional, once it is predicted to gain under 4 meV more in the first or 8 meV in the second, and that gain is counted. One that runs out of steps may have up to 50 meV left. The size correction (after Kumagai and Oba) uses a static permittivity of 14 to 37 by axis.", "Only the nearest neighbours are listed, so longer bonds may be left out.", "The remaining notes are on the crystal's structure and ground state.", "The gap in r²SCAN is typically 20 to 30% too narrow, by our tests."], "caution": "Some of these results are doubtful; see the notes after them.", "structure": {"cell": {"a": 7.602, "b": 4.052, "c": 10.602, "beta": 102.14}, "sites": [["Ba", "2e", 0.0831, 0.25, 0.3677], ["Ba", "2e", 0.2247, 0.25, 0.9244], ["Ba", "2e", 0.5933, 0.25, 0.3453], ["N", "2e", 0.1675, 0.25, 0.657], ["F", "2e", 0.0103, 0.25, 0.108], ["F", "2e", 0.5544, 0.25, 0.0977], ["F", "2e", 0.6478, 0.25, 0.6053]], "relaxed_in": "r²SCAN", "starting_structure": "a calculated one from the Alexandria database"}, "values": {"host_band_gap_eV": 2.27, "stable_charges": [2, 1], "further_charges_may_be_stable": true, "transition_levels": [{"charges": "+2/+1", "above_valence_band_eV": null, "below_conduction_band_eV": null}], "formation_energy_with_fermi_level_at_valence_band_top_eV": {"+2": -2.24, "+1": null}, "formation_energy_with_fermi_level_in_mid_gap_eV": 0.04, "growth_for_these_energies": {"chemical_potentials_from_elements_at_0_K_eV": {"F": -6.02, "N": -0.82}, "in_equilibrium_with": ["the phases into which the crystal would decompose, in its place", "solid BaF₂ from the Materials Project", "solid Ba₂NF from the Materials Project", "solid Ba₁₂N₇ from our own calculations"]}, "unpaired_electrons": {"+2": 0, "+1": 1}}, "ground_state": {"method": "r²SCAN", "program": "our DFT code", "energy_above_hull_meV_per_atom": 41, "magnetic_order": "none"}, "notes_on_the_results": {"notes": ["Aligned by the mean electrostatic potential, HSE06's valence-band top lies 0.49 eV below r²SCAN's, and its conduction-band bottom 0.25 eV above r²SCAN's, whose gap is 1.53 eV with the supercell's settings. Unless it is said below, a deep level stays put while those edges move, so its depth changes by that edge's shift.", "The formation energies and levels are from single points in our DFT code with r²SCAN, at the same k-point, on the structures that VASP relaxed: the perfect cell's and the defect's at a charge of +2, and also as the trapped electron distorts it. The elements' energies are our DFT code's too, as the chemical potentials are. The structures, the spins, the orbitals that decide which states count, the band masses and the relaxation that follows a capture are VASP's. So are r²SCAN's own gap and band edges above.", "It isn't known whether the defect can turn negative.", "At a charge of +2, it has 6 Ba at 2.88 to 3.08 Å, where N had 6 Ba at 2.73 to 3.00 Å. At a charge of +1 the defect has the localised electron. It is shared by two Ba, which close from 4.62 to 4.32 Å and hold 34% and 16% of its orbital.", "By these energies the crystal can't form from F₂ and N₂ at 1000 K and 1 bar (−1.09 eV for F and −1.03 eV for N), so, of the growths that its competing phases allow, the one that needs the least of those gases is taken, whether or not it is the best. These energies put the crystal 41 meV per atom above its competing phases of other formulas, so it is taken as level with them, which narrows the chemical potentials' range or fixes them.", "The following capture's numbers are only for information, and aren't settled, since the energy of one of its two charges isn't. At a charge of +1 the defect can capture a hole from the valence-band top, which frees 1.58 eV. The atoms then move, by 5.2 amu^½ Å in mass-weighted distance, and give 0.77 eV to phonons, so the emission peaks at 0.81 eV. Of that relaxation, 0.34 eV is the correction for the cell's size, mostly for the ions' polarisation beyond it. The motion and its forces are only those within the cell. By the forces that set off that motion, the phonons' mean energy is 27 meV, and so the Huang–Rhys factor is 28. That makes the band 0.34 eV wide at half its height in the cold, and 0.49 eV at 300 K. The two states' parabolas cross 0.22 eV up, which is the classical barrier to capture without light. Any error in HSE06's gap passes into these energies.", "At a charge of +1 the electron is loosely trapped. In our tests such ones came out up to 1.1 eV deeper than in HSE06, so that charge's energy and levels aren't settled. Whether a charge more negative than +1 is stable isn't known, since that turns on an energy that this method can't give.", "These numbers aren't settled, and are only for information. With the Fermi level at the valence-band top, the formation energy came out at −0.66 eV at a charge of +1 and 1.60 eV or less at 0. A bound isn't a run's energy, but that of the next charge with a weakly bound carrier added. A localised carrier's energy is from an orbital of the distorted cell without it, and moves with its band edge from r²SCAN to HSE06. Counted from the valence-band top, the runs put the level (+2/+1) at 1.58 eV.", "With the Fermi level less than 1.12 eV above the valence-band top its energy is below zero, so it would form until it had pushed the Fermi level back."]}, "run_times": {"this_property": ["Our DFT code, r²SCAN single point (14 atoms, 30 k-points): 10 s on 4 vCPUs (Intel Xeon).", "Our DFT code, HSE06 single point with band energies (14 atoms, 30 k-points, bands at 5 k-points): 84 s on 16 vCPUs (AMD EPYC).", "Our DFT code, r²SCAN single point with band energies (14 atoms, 70 k-points, bands at 4 k-points): 17 s on 4 vCPUs (Intel Xeon).", "Our DFT code, r²SCAN DFPT Γ-point phonons, permittivity and Born charges with their ground state (14 atoms, 48 k-points, further k-points of its own for the field's response): 52 s on 16 vCPUs (AMD EPYC).", "pydefect, finite-size charge corrections, 10 runs: 2 to 6 s each on 4 vCPUs (AMD EPYC), summing to 32 s.", "Our DFT code, r²SCAN single point, 3 runs (56 atoms, 1 k-point): from 21 s (charged cell) to 38 s on 4 vCPUs (Intel Xeon), summing to 81 s.", "Our DFT code, r²SCAN single point with band energies (14 atoms, 70 k-points, bands at 14 k-points): 19 s on 4 vCPUs (Intel Xeon).", "Its runs, timed or not, include those on the perfect crystal, and any on an element, but not those behind its hull of competing phases."]}}